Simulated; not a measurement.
{"formula": "ZrC", "space_group": "Fm-3m", "property": "dilute substitutional solute", "of": {"solute": "Co"}, "method": {"name": "r²SCAN supercell, relaxed in a fixed cell and corrected for its strain", "program": "dft", "known_error": "In pure non-magnetic metals, plain r²SCAN missed 22 measured heats of solution by 0.13 eV on average and up to 0.5, 32 changes of volume by 0.6 Å³ and up to 3.8, with transition metals' the worst, and 18 bindings with a vacancy by 0.07 eV and up to 0.2, and all three heats at saturation were 0.3 to 0.7 eV too high; no compound was checked."}, "notes": ["One atom of Co took the place of one of C or Zr in a supercell of 54 atoms that repeats every 10.0 Å, and the atoms were relaxed in the fixed cell. Each of two unlike sites was calculated."], "caution": "Some of these results are doubtful; see the notes after them.", "structure": {"cell": {"a": 4.711}, "sites": [["Zr", "4a", 0, 0, 0], ["C", "4b", 0.5, 0.5, 0.5]], "relaxed_in": "r²SCAN", "starting_structure": "a measured one from the Crystallography Open Database"}, "values": {"replaces": "C", "heat_of_solution_from_its_element_eV": 3.36, "chemical_potential_of_the_replaced_atom_for_that_heat_from_its_element_eV": -1.29, "heat_of_solution_at_saturation_eV": 3.43, "change_of_volume_Å3_per_solute_atom": 10.2, "solute_moment_μB": 1.4}, "ground_state": {"method": "r²SCAN", "program": "dft", "energy_above_hull_meV_per_atom": 0, "magnetic_order": "none"}, "notes_on_the_results": {"notes": ["Its heat of solution on C is 3.36 eV, counted from ferromagnetic fcc Co (space group Fm-3m, lower in r²SCAN than its usual form). That is for the growth of the host that favours the solute most, with a chemical potential, counted from the element at 0 K, of −1.29 eV for C, in equilibrium with solid Zr₁₀C₉ from the Materials Project. The heat would be 4.01 eV on Zr, in the growth that favours each. So those differences needn't be site preferences. The Co prefers the site of C to that of Zr by 1.94 eV where the host is grown poorest in C, and the site of Zr to that of C by 0.65 eV where it is poorest in Zr. At saturation the heat on C is 3.43 eV, with chemical potentials, counted from the elements at 0 K, of −0.06 eV for Co and −1.29 eV for C, in equilibrium with solid Zr₁₀C₉ from the Materials Project and solid Zr₆Co₂₃ from the Materials Project. The higher the heat at saturation, the less dissolves. r²SCAN puts the magnetic metal Co too low in energy beside many of its compounds, so a heat that is counted from it may be some tenths of an eV too high, above all where the solute loses its moment.", "With the Co on C, relaxing moves the nearest atoms: 6 Zr by 0.15 Å outwards. The Co stays on the site, and as nearest neighbours has 6 Zr at 2.51 Å. By the cell's stress and the host's bulk modulus, each atom of Co would swell the crystal by 10.2 Å³, or 78% of a mean atom's volume. For the fixed cell's strain, 0.07 eV has been taken off its energy there. For a large misfit, larger cells changed the heats by up to 0.2 eV in our three tests, and may change them by more. The Co has a moment of 1.44 μB. A real solute's may fluctuate or be screened, which this calculation can't show, and its size and heat depend on it. The cell has a net moment of 1.51 μB, along the solute's.", "On Zr the Co would change the volume by −7.3 Å³, has next to no moment, and has 6 C at 2.33 Å.", "No site between the atoms was calculated. Each cell was relaxed again after the Co had been pushed 0.3 Å off its place, so that no symmetry could hold it. That lowered the cell's energy by 0.04 eV for the lone Co on C, and the results above are for that form. A lower form may still have been missed. Zero-point motion and the entropy of vibrations are left out."]}, "run_times": {"this_property": ["Choice of a supercell: 3 s on 16 vCPUs (AMD EPYC).", "r²SCAN single point (2 atoms, 18×18×18 k-mesh): 3 s on 4 vCPUs (Intel Xeon 6975P-C).", "r²SCAN single point, 2 runs (2 atoms, 18×18×18 k-mesh): 5 s each on 4 vCPUs (AMD EPYC).", "r²SCAN single point, 6 runs (54 atoms): from 15 s (6×6×6 k-mesh) to 9.8 min (6×6×6 k-mesh, spin-polarised) on 16 vCPUs (AMD EPYC), summing to 13 min.", "r²SCAN relaxation in a fixed cell, 10 runs (54 atoms, 3×3×3 k-mesh): from 13 s (4 steps) to 2.7 min (spin-polarised, 6 steps) on 16 vCPUs (AMD EPYC), summing to 6.3 min.", "Together these used 5.2 vCPU-hours.", "Its runs, timed or not, include those on the perfect crystal, but not any shared ones behind its elements' energies and its competing phases."]}}